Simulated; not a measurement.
{"material": "amorphous Zr₆₈Si₃₂", "nominal_atomic_percent": {"Si": 32.0, "Zr": 68.0}, "how_its_cells_were_made": "The learned potential PET-MAD-S 1.6 cooled 6 melts of about 100 atoms (starting temperature 2500 to 3000 K) at 27 to 33 K/ps, with its pressure corrected to DFT's, to 45% of their starting temperature, and then to 300 K in a few ps. VASP, in r²SCAN at one k-point, without spin, then relaxed each glass's atoms and volume at 0 K. So fast a quench leaves more disorder than a real glass has, and the composition may really crystallise or unmix.", "cell": "Number 4 of 6. One cell's values scatter about the glass's.", "atoms_in_the_cell": {"Si": 32, "Zr": 68}, "structure": {"method": "A learned potential's quench, relaxed in r²SCAN by VASP.", "cubic_cell_side_angstrom": 12.641, "positions_angstrom": {"Si": [[0.76, 9.61, 8.09], [5.53, 6.0, 4.1], [10.98, 8.91, 11.37], [0.88, 6.45, 1.5], [4.77, 2.02, 3.39], [7.07, 3.01, 6.16], [4.72, 2.95, 11.84], [8.88, 8.09, 6.36], [11.79, 2.56, 10.92], [5.32, 5.4, 7.79], [4.67, 12.06, 0.93], [4.65, 6.49, 0.54], [4.2, 9.37, 3.88], [12.08, 2.26, 3.33], [8.97, 5.01, 1.59], [1.82, 5.83, 10.15], [8.54, 12.44, 1.83], [3.7, 9.98, 11.04], [11.91, 11.31, 12.26], [5.31, 0.3, 8.52], [11.14, 6.54, 1.84], [2.64, 12.23, 5.98], [11.41, 9.79, 3.5], [4.77, 9.24, 7.32], [10.43, 12.03, 6.75], [9.93, 3.64, 6.88], [1.86, 5.37, 5.38], [1.4, 0.14, 2.62], [0.32, 2.37, 8.6], [7.79, 6.37, 10.44], [7.3, 9.04, 0.52], [8.44, 12.12, 9.85]], "Zr": [[1.54, 9.92, 3.13], [3.1, 1.72, 1.13], [12.55, 3.47, 6.05], [0.27, 1.51, 0.56], [9.52, 7.71, 3.67], [5.93, 10.59, 9.47], [2.51, 7.78, 12.23], [7.17, 0.78, 4.12], [12.59, 12.17, 4.82], [5.69, 11.23, 5.94], [3.23, 8.02, 9.05], [6.99, 11.52, 12.22], [3.15, 6.93, 2.99], [4.87, 1.22, 5.99], [5.76, 8.03, 11.29], [9.53, 4.02, 11.33], [2.01, 11.34, 0.42], [9.19, 11.14, 4.45], [11.75, 4.16, 0.81], [10.75, 6.17, 6.35], [1.41, 4.2, 2.93], [4.55, 5.43, 10.44], [7.56, 5.66, 5.88], [2.27, 9.54, 5.88], [2.07, 3.02, 10.68], [10.94, 10.94, 9.49], [11.37, 12.25, 2.19], [12.44, 8.9, 1.07], [11.66, 4.69, 9.06], [3.98, 6.98, 6.1], [3.13, 11.18, 8.48], [9.51, 2.34, 1.93], [4.62, 4.29, 2.08], [10.03, 1.58, 5.08], [6.56, 8.5, 4.95], [10.31, 1.53, 8.78], [2.42, 4.71, 0.19], [3.83, 12.06, 3.46], [6.64, 10.67, 2.69], [6.77, 7.66, 8.21], [0.64, 6.92, 7.59], [7.19, 3.8, 3.41], [0.04, 7.11, 4.12], [0.9, 9.71, 10.68], [7.78, 0.73, 7.34], [9.31, 7.13, 12.55], [7.14, 1.74, 10.62], [9.95, 0.58, 11.98], [5.23, 2.9, 8.75], [12.33, 6.55, 11.63], [4.1, 0.32, 10.98], [10.05, 7.41, 9.07], [2.2, 1.93, 4.6], [8.05, 4.33, 8.66], [2.56, 4.5, 7.89], [11.4, 9.35, 6.26], [8.42, 10.35, 7.6], [6.87, 6.95, 2.09], [2.75, 1.48, 8.04], [6.86, 4.73, 12.51], [0.35, 12.27, 7.56], [10.47, 4.58, 3.86], [4.56, 9.36, 1.19], [4.44, 4.01, 5.41], [6.33, 1.57, 1.12], [8.43, 9.38, 10.55], [0.64, 0.27, 10.42], [9.62, 10.07, 1.08]]}}, "density": {"method": "The volume that VASP's r²SCAN gave after the learned potential's quench.", "known_error": "Against 31 measured amorphous metals it was 3% high on average, and its root-mean-square error in a change was 9%.", "g_per_cm3": 5.84}, "resistivity": {"method": "Calculated by the Kubo–Greenwood formula, in r²SCAN without spin, by our plane-wave PAW DFT code, at 500 eV on a shifted 3×3×3 mesh. The formula's delta function is broadened to a half-width of 0.1 eV at 1/e of its height. The conductivity is averaged over the axes. The structure is VASP's relaxed one, with no thermal motion, so the temperature enters only by the Fermi function. Spin–orbit coupling, localisation beyond the cell, and a real sample's impurities, voids and surfaces are left out.", "known_error": "It narrowly missed our bar on 93 measured amorphous metals with under 40% of Mn, Fe and Co. It was about 10% low on average, and the root-mean-square error of the logarithm was 26% (32% among films), against 53% for one constant. By a split made afterwards, the 71 that are based on transition metals give 21% against 28%, with 83% of clearly different pairs in the right order, where our bar is 85%. All ten that measure over 300 µΩ cm came out at 0.4 to 0.7 of that. Only one of the 93 held nitrogen, and none was a boride or phosphide of an early transition metal.", "cautions": ["Some of these results are doubtful; see the notes after them."], "at_300_k_microohm_cm": 212.0, "at_other_broadenings_microohm_cm": {"0.05 eV": 215.0, "0.2 eV": 200.0, "0.4 eV": 188.0}, "notes_on_the_results": {"cautions": ["In this cell, the program found no broadening at which the conductivity is level at 300 K.", "The ten checked alloys that were calculated at over 200 µΩ cm came out at 0.5 to 1.4 of their measured values, and mostly too low."]}}, "density_of_states": {"method": "Our sums over the same levels, in r²SCAN without spin, by our plane-wave PAW DFT code, each broadened by exp(−x²/s²) with s = 0.15 eV, and counting both spins.", "known_error": "It wasn't checked against measurements. A measured Sommerfeld coefficient is larger than the bare one, by the electrons' coupling to vibrations and spins.", "at_the_fermi_level_per_ev_and_atom": 0.74}, "run_times": ["r²SCAN ground state and Kubo–Greenwood sums in our DFT code (100 atoms): 150 s on 16 vCPUs (AMD EPYC)."]}